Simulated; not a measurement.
{"formula": "RbHgGeSe3", "space_group": "C2/m", "property": "orbital make-up of the electronic states", "method": {"name": "r²SCAN+rVV10, with Löwdin's projections of the states", "program": "our DFT code", "known_error": "In our tests on 61 crystals, our DFT code and VASP agreed within 0.05 eV on a centre and 1 point on a share nine times in ten, but another choice of orbitals often changes a share by 10 to 60% of itself, and typically moves a centre by 0.1 eV, or by 0.3 for an early metal's d and 0.7 for a metal's p."}, "notes": ["Our DFT code projects the states on free atoms' orbitals, made orthogonal by Löwdin's method, and our own script averages over energy, so counts and shares are approximate.", "A shell's centre is the mean energy of the middle 80% of its filled states, over all its element's atoms, and its marks are the means around their 10% and 90% points. Its count includes its share of the bonds, so a formally empty shell has one too.", "Energies are from the valence-band top, and states are counted down to −17 eV. A shell may have gaps between its marks, so its centre is a mean and needn't be a level. Weight in a distant band can pull a mark far out, and the centre too.", "The shares of the highest filled and the lowest empty state are means over any states that are degenerate with them. Those within 0.3 eV can differ, since a flatter band nearby can outweigh that state.", "These states are calculated without spin–orbit coupling, which would split Hg 5d, Rb 4p and Se 4p.", "The remaining notes are on the crystal's structure and ground state.", "Without spin–orbit coupling, a narrow gap in r²SCAN+rVV10 of a compound of Sb, Te, Hg or Tl can be too wide as well as too narrow."], "caution": "Some of these results are doubtful; see the notes after them.", "values": {"filled_shells": {"Rb 4p": {"electrons_per_atom": 6.0, "centre_eV": -10.7, "lower_mark_eV": -10.8, "upper_mark_eV": -10.6}, "Hg 5d": {"electrons_per_atom": 9.9, "centre_eV": -7.19, "lower_mark_eV": -7.7, "upper_mark_eV": -6.6}, "Ge 4s": {"electrons_per_atom": 1.3, "centre_eV": -9.28, "lower_mark_eV": -14.0, "upper_mark_eV": -5.5}, "Ge 4p": {"electrons_per_atom": 2.4, "centre_eV": null, "lower_mark_eV": null, "upper_mark_eV": -1.7}, "Se 4p": {"electrons_per_atom": 4.7, "centre_eV": -2.15, "lower_mark_eV": -5.4, "upper_mark_eV": -0.5}}, "shares_within_0.3_eV_of_the_valence_band_top_percent": {"Se 4p": 91, "Ge 4p": 4, "Ge 4s": 1, "the rest": 4}, "shares_within_0.3_eV_of_the_conduction_band_bottom_percent": {"Se 4p": 30, "Ge 4s": 14, "Ge 4p": 13, "Hg 5d": 1, "the rest": 41}, "shares_of_the_highest_filled_state_percent": {"Se 4p": 87, "Ge 4p": 6, "Ge 4s": 3, "the rest": 4}, "shares_of_the_lowest_empty_state_percent": {"Se 4p": 25, "Ge 4s": 17, "Ge 4p": 14, "Hg 5d": 1, "the rest": 42}}, "structure": {"cell": {"a": 12.09, "b": 7.781, "c": 8.623, "beta": 117.52}, "sites": [["Rb", "4i", 0.1852, 0, 0.7115], ["Hg", "4g", 0, 0.2381, 0], ["Ge", "4i", 0.4688, 0, 0.3416], ["Se", "4i", 0.2621, 0, 0.1411], ["Se", "8j", 0.0789, 0.2516, 0.3201]], "relaxed_in": "r²SCAN+rVV10", "starting_structure": "a calculated one from the Alexandria database"}, "ground_state": {"method": "r²SCAN+rVV10", "program": "our DFT code", "energy_above_hull_meV_per_atom": 42, "magnetic_order": "none"}, "notes_on_the_results": {"notes": ["Part of Ge 4p lies far down, among the s bands, which pull its lower mark down to −12.7 eV, and can pull its centre too, which comes out at −4.92 eV, so neither is given as a value.", "The highest energy at which Rb 4p holds most of the states is −10.63 eV, and the next band begins 1.35 eV above that.", "The rest of the states lies in shells that aren't named, such as most elements' outer s, or in no orbital, as between the atoms. At the conduction-band bottom it is so large that the named shells are a poor description. Most metals' empty p shells aren't projected on, so their neighbours' counts and shares take in part of that weight."]}, "run_times": {"this_property": ["Our DFT code, r²SCAN+rVV10 single point with density of states (12 atoms, 4×4×4 k-mesh, 648-point k-mesh for the density of states): 58 s on 16 vCPUs (Intel Xeon)."]}}